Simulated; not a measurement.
{"formula": "Ba3ZnGe2O8", "space_group": "P-3m1", "property": "lattice thermal conductivity", "of": {"temperature_K": 300}, "method": {"name": "harmonic phonons by finite displacements in r²SCAN", "program": "Our DFT code for the forces and phonopy 4.13 for the interpolation, with our own scripts for the force constants and sums", "known_error": "In our tests of r²SCAN, 11 of 136 crystals with a measured structure had an imaginary mode, and in 7 crystals whose lowest mode was at 20i to 73i cm⁻¹, VASP's lay within 9 cm⁻¹ of it."}, "notes": ["The remaining notes are on the crystal's structure and ground state.", "The gap in r²SCAN is typically 20 to 30% too narrow, by our tests."], "caution": "Some of these results are doubtful; see the notes after them.", "structure": {"cell": {"a": 5.727, "c": 7.393}, "sites": [["Ba", "1a", 0, 0, 0], ["Ba", "2d", "1/3", "2/3", 0.342], ["Zn", "1b", 0, 0, 0.5], ["Ge", "2d", "1/3", "2/3", 0.7744], ["O", "2d", "1/3", "2/3", 0.0066], ["O", "6i", 0.1687, 0.8313, 0.6803]], "relaxed_in": "r²SCAN", "starting_structure": "a calculated one from the Alexandria database"}, "values": {"conductivity_W_per_m_K": null}, "ground_state": {"method": "r²SCAN", "program": "our DFT code", "energy_above_hull_meV_per_atom": 42, "magnetic_order": "none"}, "notes_on_the_results": {"notes": ["No conductivity was calculated, since the Boltzmann equation needs every phonon to be real.", "There are imaginary modes at 3 of the 4 wavevectors that were calculated. The lowest calculated mode is 61i cm⁻¹ at A. It has 68% of its kinetic energy on O and 30% on Ba, and moves the atoms mostly perpendicular to c. O moves furthest. So the crystal would distort at 0 K, unless zero-point motion prevents it. Heat can make such a structure stable, which harmonic phonons can't show."]}, "run_times": {"this_property": ["Our DFT code, r²SCAN single point, 15 runs (14 atoms, 4×4×4 k-mesh): 9 to 41 s each on 4 vCPUs, summing to 5.3 min.", "Our DFT code, r²SCAN single point, 34 runs (28 atoms, 32 k-points): 6 to 34 s each on 16 vCPUs, summing to 6.6 min.", "Our DFT code, r²SCAN DFPT permittivity and Born charges with their ground state (14 atoms, 48 k-points, further k-points of its own for the field's response): 7 s on 16 vCPUs (AMD EPYC).", "phonopy, phonon spectrum and thermal properties from given force constants (14 atoms): 6 s on 4 vCPUs (AMD EPYC).", "phonopy, phonon density of states from given force constants (14 atoms): 3 s on 4 vCPUs (AMD EPYC).", "Together these used 2.2 vCPU-hours."]}}